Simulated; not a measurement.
{"formula": "CeNdO2Cl2", "space_group": "P4mm", "property": "refractive index and optical absorption", "method": {"name": "r²SCAN+U by independent particles, moved to HSE06's gap, without excitons, local fields, phonons or spin–orbit coupling", "program": "our DFT code", "known_error": "We have no test on magnets or with 4f electrons held in the core, and in our tests on 54 other crystals with direct gaps over 1.2 eV, it missed the refractive index measured below the gap by 3% on average."}, "notes": ["Spin–orbit coupling, which is left out, splits a partly filled f shell, and may change the gap and this spectrum markedly.", "The onsets share the error of HSE06's gap. We have no test on such magnets, and in our tests on 44 magnetic insulators of 3d metals HSE06 missed the measured gap by 0.7 eV on average.", "The remaining notes are on the crystal's structure and ground state.", "Nd is calculated as trivalent, with its 4f electrons held in the core, so their moment and levels are left out. Its PAW file is pslibrary's, regenerated with an added f projector that was set by agreement with VASP.", "In our tests on UO₂, CeO₂ and CeF₃, the gap in r²SCAN+U was about 1 to 3 eV too narrow (against the measured gaps in Chen and Kaltsoyannis, J. Phys. Chem. C 126, 11426, 2022; Lukens et al., Chemical Science, 2023; and Itoh et al., Journal of Luminescence, 2009).", "r²SCAN+U can choose the wrong magnetic order, or give one to a crystal that really has none."], "caution": "Some of these results are doubtful; see the notes after them.", "structure": {"cell": {"a": 4.066, "c": 6.847}, "sites": [["Ce", "1a", 0, 0, 0], ["Nd", "1b", 0.5, 0.5, 0.3476], ["O", "2c", 0.5, 0, 0.1733], ["Cl", "1a", 0, 0, 0.5387], ["Cl", "1b", 0.5, 0.5, 0.7987]], "relaxed_in": "r²SCAN+U (U = 1 eV on Ce)", "starting_structure": "a calculated one from the Open Quantum Materials Database"}, "values": {"refractive_index_at_long_wavelengths": 1.92, "electronic_permittivity": 3.7, "refractive_index_at_589_nm": 1.95, "refractive_index_at_589_nm_by_polarisation": {"across c": 1.96, "along c": 1.93}, "birefringence_at_long_wavelengths": 0.034, "birefringence_at_589_nm": 0.035, "abbe_number": 52, "onset_of_direct_absorption_at_1_per_μm_eV": 5.23, "onset_above_band_gap_eV": 1.8, "onset_of_direct_absorption_at_10_per_μm_eV": 7.32, "direct_absorption_at_589_nm_per_μm": 0, "efficiency_of_an_ideal_solar_cell_0.5_μm_thick_by_direct_absorption_percent": 0.0}, "ground_state": {"method": "r²SCAN+U", "program": "our DFT code", "energy_above_hull_meV_per_atom": 0, "magnetic_order_without_the_4f_moments_of_Nd": "ferromagnetic", "kind_of_order_is_decided_in_this_method": false}, "notes_on_the_results": {"notes": ["Every transition is moved up by 1.99 eV, which makes the least direct gap 3.46 eV, as in HSE06. The band gap in HSE06 is 3.44 eV, and without phonons nothing is absorbed between the two.", "The transition across r²SCAN+U's least direct gap, at Γ, is forbidden or nearly so: its Kane energy 2|p|²/m is under 0.01 eV. No transition at that point up to 3.0 eV higher has a mean Kane energy of 1 eV.", "Direct absorption that is under 1 per μm, but can still matter in a thick piece, begins at the least direct gap of 3.46 eV.", "Some polarisation reaches 1 per μm at 4.53 eV, but from 4.59 to 5.17 eV none does, and only at 5.67 eV do they all. By axis, it is first reached at 5.21 eV across c and 5.61 eV along c. In between, the strongest absorption falls back to 0.02 per μm, at 4.99 eV.", "The shift exceeds the gap that it corrects, so the strength of the absorption near the edge is uncertain. Where that absorption is strong, the index is uncertain too, even at long wavelengths. In a magnet one shift for all transitions is crude, and those within an ion's own shell, which colour many such crystals, are missing. Its magnetic order, with its orbitals, has less symmetry than the given structure, and so adds to any difference between polarisations. Domains, or warmth, would average that part out. The 4f electrons of Nd are held in the core, so every transition from or to them is missing, and the real crystal can absorb light below these onsets. r²SCAN+U misplaces the f levels of Ce, so the transitions from or to them are unreliable.", "A weaker band lies below the main absorption, and the onset at 1 per μm may be either's.", "The remaining notes are on the crystal's structure and ground state.", "The magnetic order is undecided, since the lowest states are too close to rank with confidence.", "The gap depends on the order: in r²SCAN+U and on the same k-points, another state, with opposed spins and no net moment, has a gap that is 0.18 eV wider."]}, "run_times": {"this_property": ["Our DFT code, HSE06 single point with band energies (6 atoms, 75 k-points, bands at 7 k-points, spin-polarised): 1.8 min on 16 vCPUs (Intel Xeon).", "Our DFT code, r²SCAN+U single point with independent-particle optics, 2 runs (6 atoms, 336 k-points, spin-polarised): 2.7 min (1 k-point for the optics, 26 empty bands) and 17 min (40 empty bands, k·p interpolation between the k-points) on 4 vCPUs (Intel Xeon).", "Together these used 1.8 vCPU-hours."]}}